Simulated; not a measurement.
{"formula": "LaTaO4", "space_group": "C2/c", "property": "orbital make-up of the electronic states", "method": {"name": "r²SCAN, with Löwdin's projections of the states", "program": "our DFT code", "known_error": "In our tests on 61 crystals, our DFT code and VASP agreed within 0.05 eV on a centre and 1 point on a share nine times in ten, but another choice of orbitals often changes a share by 10 to 60% of itself, and typically moves a centre by 0.1 eV, or by 0.3 for an early metal's d and 0.7 for a metal's p."}, "notes": ["Our DFT code projects the states on free atoms' orbitals, made orthogonal by Löwdin's method, and our own script averages over energy, so counts and shares are approximate.", "A shell's centre is the mean energy of the middle 80% of its filled states, over all its element's atoms, and its marks are the means around their 10% and 90% points. Its count includes its share of the bonds, so a formally empty shell has one too.", "What a shell has below the lowest energy that is counted, as in the 2s bands of N, O and F, is left out, so its count can be short.", "Energies are from the valence-band top, and states are counted down to −12 eV. A shell may have gaps between its marks, so its centre is a mean and needn't be a level. Weight in a distant band can pull a mark far out, and the centre too.", "The shares of the highest filled and the lowest empty state are means over any states that are degenerate with them. Those within 0.3 eV can differ, since a flatter band nearby can outweigh that state.", "The rest of the states lies in shells that aren't named, such as most elements' outer s, or in no orbital, as between the atoms. Most metals' empty p shells aren't projected on, so their neighbours' counts and shares take in part of that weight.", "The d shell of La is wide enough to take in part of the neighbours' states, so its weight in the filled states can be too high.", "The f shell of La is empty in the free atom, so its count is mixed in from other states, and its weight in the filled states depends much on the projection.", "r²SCAN puts the empty f levels of La too low, so their share of the lowest empty states can be too high.", "These states are calculated without spin–orbit coupling, which would split Ta 5d.", "The remaining notes are on the crystal's structure and ground state.", "In a wide-gap oxide of Ti, V, Nb, Ta, Mo or W, the gap in r²SCAN is typically 0 to 15% below the measured edge of absorption, by our tests."], "structure": {"cell": {"a": 7.251, "b": 11.479, "c": 5.153, "beta": 129.34}, "sites": [["La", "4e", 0, 0.1328, 0.25], ["Ta", "4e", 0, 0.5969, 0.25], ["O", "8f", 0.1483, 0.2967, 0.6623], ["O", "8f", 0.2299, 0.4683, 0.196]], "relaxed_in": "r²SCAN", "starting_structure": "a calculated one from the Alexandria database"}, "values": {"filled_shells": {"La 5d": {"electrons_per_atom": 1.1, "centre_eV": -2.64, "lower_mark_eV": -4.1, "upper_mark_eV": -0.9}, "La 4f": {"electrons_per_atom": 0.2, "centre_eV": -1.63, "lower_mark_eV": -3.3, "upper_mark_eV": -0.5}, "Ta 5d": {"electrons_per_atom": 2.4, "centre_eV": -3.22, "lower_mark_eV": -4.1, "upper_mark_eV": -1.8}, "O 2p": {"electrons_per_atom": 4.8, "centre_eV": -1.95, "lower_mark_eV": -3.8, "upper_mark_eV": -0.5}}, "shares_within_0.3_eV_of_the_valence_band_top_percent": {"O 2p": 95, "La 5d": 1, "La 4f": 1, "Ta 5d": 1, "the rest": 3}, "shares_within_0.3_eV_of_the_conduction_band_bottom_percent": {"Ta 5d": 59, "La 5d": 15, "O 2p": 12, "La 4f": 10, "the rest": 3}, "shares_of_the_highest_filled_state_percent": {"O 2p": 96, "La 4f": 1, "the rest": 2}, "shares_of_the_lowest_empty_state_percent": {"Ta 5d": 61, "La 5d": 29, "O 2p": 4, "La 4f": 2, "the rest": 4}}, "ground_state": {"method": "r²SCAN", "program": "our DFT code", "energy_above_hull_meV_per_atom": 0, "magnetic_order": "none"}, "run_times": {"this_property": ["Our DFT code, r²SCAN single point with density of states (12 atoms, 6×6×6 k-mesh, 12×12×12 k-mesh for the density of states): 34 s on 16 vCPUs (AMD EPYC)."]}}